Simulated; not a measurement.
{"material": "amorphous Sn₇₄Ga₂₆ oxide", "family": "amorphous oxide semiconductors", "design": {"base": "Sn", "second": "Ga", "second_percent": 26, "third": null, "third_percent": 0, "fourth": null, "fourth_percent": 0}, "nominal_atomic_percent": {"Ga": 9.06, "O": 65.16, "Sn": 25.78}, "method": "One cell of this glass, which learned potentials quenched from the melt and DFT then relaxed. One cell's values scatter about the glass's. Springs kept the hot anions from pairing. So fast a quench leaves more disorder than a real glass has, and the composition may really crystallise or unmix. VASP then calculated the cells in r²SCAN+rVV10 at one k-point, without spin. A cell counts as relaxed if no force is over 0.15 eV/Å. A learned potential proposes how the ions follow a strain or a field, and directions in which it slides are pinned. That can leave one cell's modulus a fifth too high. The moduli are Voigt's averages, an upper bound. Neighbours are counted within 1.32 times the cation's usual distance to its three nearest anions, and their means are over the cations. The mean bond length averages each kind of bond's median. The formation energy is from the elements' crystals and molecules, whose runs had their own cutoff and k-meshes, with no correction. The electrons' responses are plain r²SCAN's. ε∞ is from our DFT code, by perturbation theory on a 3×3×3 mesh, with the cells as VASP had relaxed them. The ions' part of κ is VASP's, with Born charges from a finite field at one k-point. The spectrum is VASP's, of independent electrons on a 3×3×3 mesh, with the empty bands raised by HSE06's shift. Tauc's line is fitted where α is 30,000 to 200,000 per cm, and no gap is given where it ends well below the cells' lowest transitions. The index is at 633 nm, from our DFT code's ε∞, with that spectrum's dispersion.", "check_against_measurements": {"summary": "Against measurements on dense films and bulk glasses of oxides and oxynitrides, this method's mean error, and its root-mean-square error in a change, were: density 1% low and 5% (45 cases); Young's modulus 18% low and 21% (29 cases); index 1% high and 3% (34 cases); dielectric constant κ 3% low and 37% (76 cases); Tauc gap 13% low and 23% (31 cases, and 1 with no value). Over amorphous materials of all sorts, they were 1% high and 2% for 50 bond lengths, and 1% high and 13% for 53 coordination numbers. No formation energy or thermal conductivity was compared. Those cases had ε∞ from VASP's finite field at one k-point, so the index and κ with our DFT code's ε∞ haven't been compared with measurements.", "properties": {"density": {"bar": "met", "least_change_taken_as_resolved": "12%"}, "Young's modulus": {"bar": "missed, with an error in a change of 21% (23% among films), against a bar of 11% and 64% for predicting no change", "least_change_taken_as_resolved": "26%"}, "refractive index": {"bar": "missed, with an error in a change of 4.1% among films, against a bar of 3.5% and 19% for predicting no change", "least_change_taken_as_resolved": "7%"}, "dielectric constant κ": {"bar": "missed, with an error in a change of 37% (45% among films), against a bar of 15% and 90% for predicting no change", "least_change_taken_as_resolved": "57%"}, "mean bond length": {"bar": "missed, with an error in a change of 2.7% among films, against a bar of 2% and 22% for predicting no change", "least_change_taken_as_resolved": "4%"}, "mean coordination number": {"bar": "missed, with an error in a change of 13% (15% among films), against a bar of 10% and 69% for predicting no change", "least_change_taken_as_resolved": "17%"}}}, "atoms_in_the_cell": {"Ga": 8, "O": 64, "Sn": 26}, "density_g_per_cm3": 6.56, "youngs_modulus_gpa": 158.984, "mean_coordination": 5.853, "mean_bond_length_angstrom": 2.039, "formation_energy_ev_per_atom": -1.816, "static_dielectric_constant": 14.425, "refractive_index": 2.117, "bulk_modulus_gpa": 137.014, "shear_modulus_gpa": 60.839, "electronic_dielectric_constant": 4.292, "hse06_gap_between_levels_at_gamma_ev": 2.72, "failures": [], "structure_from_the_learned_potential": {"cubic_cell_side_angstrom": 10.587, "positions_angstrom": {"Ga": [[6.123, 2.44, 5.934], [7.571, 9.057, 4.025], [7.735, 3.546, 3.903], [3.98, 0.685, 7.147], [9.803, 4.192, 8.986], [10.512, 5.081, 4.184], [6.488, 1.709, 9.286], [1.303, 0.233, 6.461]], "O": [[5.31, 0.708, 10.386], [2.558, 0.897, 0.44], [3.455, 4.391, 4.242], [9.935, 8.398, 8.814], [8.293, 5.738, 8.604], [5.874, 9.083, 4.733], [2.518, 1.761, 6.174], [5.954, 3.124, 4.175], [6.205, 4.352, 6.678], [8.69, 4.876, 4.775], [7.981, 10.336, 2.723], [8.803, 2.475, 2.893], [6.117, 7.657, 8.753], [10.124, 0.161, 7.479], [5.103, 0.893, 5.601], [4.688, 9.607, 7.714], [0.212, 1.3, 2.162], [7.829, 1.06, 0.047], [9.653, 6.668, 0.122], [0.34, 6.934, 3.761], [7.895, 9.256, 7.819], [3.237, 1.635, 3.316], [8.808, 9.805, 5.129], [9.798, 5.136, 2.34], [2.889, 9.839, 5.199], [0.886, 3.656, 3.282], [9.034, 3.868, 7.304], [0.754, 5.309, 8.948], [4.08, 5.62, 9.4], [5.783, 3.003, 1.408], [7.065, 6.267, 0.427], [7.119, 4.763, 2.456], [3.407, 8.479, 10.358], [0.21, 0.311, 10.227], [2.071, 7.403, 8.265], [5.359, 0.506, 2.415], [5.644, 5.971, 4.096], [10.057, 6.575, 6.606], [7.911, 2.114, 5.428], [3.365, 3.601, 1.543], [0.151, 2.582, 8.348], [2.92, 9.538, 2.401], [3.259, 7.322, 3.52], [0.892, 4.354, 5.663], [5.673, 8.504, 1.762], [0.716, 9.095, 6.015], [0.356, 9.643, 3.281], [3.306, 4.865, 6.857], [7.683, 7.42, 6.03], [1.024, 3.317, 0.185], [7.928, 1.33, 8.169], [8.036, 9.123, 0.031], [2.345, 0.326, 8.11], [2.193, 6.906, 5.657], [0.098, 1.457, 5.237], [0.62, 8.47, 0.987], [1.987, 6.335, 0.716], [3.164, 3.112, 9.265], [5.193, 2.097, 7.719], [4.752, 7.154, 6.732], [8.994, 3.678, 0.04], [6.274, 3.586, 9.421], [4.702, 5.945, 1.629], [8.187, 7.607, 2.965]], "Sn": [[6.191, 8.616, 6.807], [4.171, 1.715, 1.269], [0.818, 7.357, 9.844], [2.119, 2.89, 4.615], [4.079, 7.663, 8.679], [4.7, 4.122, 8.129], [3.613, 7.726, 1.577], [4.291, 10.552, 4.01], [4.9, 4.252, 2.853], [1.354, 5.774, 7.036], [9.513, 8.588, 6.71], [3.966, 6.129, 5.205], [8.069, 5.483, 6.6], [9.58, 0.637, 3.695], [1.568, 1.685, 9.416], [7.132, 4.255, 0.48], [7.966, 7.414, 9.582], [6.483, 6.737, 2.347], [1.233, 10.324, 1.48], [10.28, 3.242, 1.684], [9.963, 7.128, 2.035], [2.626, 4.607, 10.551], [1.688, 8.407, 4.356], [6.705, 10.294, 1.101], [9.361, 1.962, 6.833], [9.026, 10.494, 9.297]]}}, "structure_relaxed_by_dft": {"cubic_cell_side_angstrom": 10.572, "positions_angstrom": {"Ga": [[6.111, 2.433, 5.934], [7.568, 9.024, 4.024], [7.718, 3.526, 3.901], [3.971, 0.687, 7.148], [9.783, 4.196, 8.975], [10.487, 5.076, 4.18], [6.48, 1.713, 9.271], [1.307, 0.231, 6.453]], "O": [[5.299, 0.696, 10.367], [2.559, 0.898, 0.435], [3.439, 4.385, 4.241], [9.919, 8.397, 8.798], [8.284, 5.728, 8.598], [5.86, 9.066, 4.721], [2.525, 1.768, 6.176], [5.924, 3.106, 4.173], [6.193, 4.362, 6.669], [8.666, 4.873, 4.766], [7.982, 10.305, 2.715], [8.787, 2.457, 2.881], [6.116, 7.641, 8.74], [10.115, 0.172, 7.464], [5.105, 0.871, 5.601], [4.684, 9.599, 7.723], [0.227, 1.3, 2.164], [7.826, 1.068, 0.053], [9.643, 6.65, 0.108], [0.34, 6.921, 3.747], [7.878, 9.261, 7.798], [3.239, 1.633, 3.317], [8.805, 9.792, 5.125], [9.763, 5.123, 2.323], [2.882, 9.821, 5.192], [0.894, 3.666, 3.264], [9.018, 3.868, 7.285], [0.759, 5.305, 8.945], [4.073, 5.626, 9.392], [5.774, 2.991, 1.402], [7.057, 6.256, 0.434], [7.103, 4.747, 2.462], [3.405, 8.469, 10.348], [0.207, 0.316, 10.215], [2.074, 7.396, 8.253], [5.365, 0.504, 2.415], [5.636, 5.963, 4.096], [10.038, 6.565, 6.599], [7.905, 2.106, 5.414], [3.357, 3.592, 1.536], [0.161, 2.59, 8.331], [2.929, 9.54, 2.378], [3.255, 7.327, 3.521], [0.874, 4.331, 5.665], [5.671, 8.491, 1.758], [0.718, 9.072, 6.018], [0.364, 9.629, 3.278], [3.301, 4.851, 6.853], [7.665, 7.416, 6.012], [1.02, 3.32, 0.179], [7.92, 1.336, 8.149], [8.029, 9.112, 0.034], [2.341, 0.317, 8.108], [2.179, 6.883, 5.644], [0.112, 1.461, 5.215], [0.607, 8.467, 0.975], [1.973, 6.334, 0.73], [3.168, 3.109, 9.255], [5.182, 2.102, 7.711], [4.739, 7.157, 6.715], [8.981, 3.66, 0.038], [6.265, 3.596, 9.409], [4.686, 5.932, 1.625], [8.181, 7.584, 2.949]], "Sn": [[6.177, 8.615, 6.794], [4.169, 1.706, 1.265], [0.818, 7.355, 9.824], [2.102, 2.881, 4.608], [4.076, 7.667, 8.665], [4.694, 4.125, 8.127], [3.614, 7.72, 1.58], [4.292, 10.533, 4.006], [4.883, 4.239, 2.853], [1.35, 5.754, 7.029], [9.499, 8.577, 6.702], [3.958, 6.116, 5.198], [8.049, 5.481, 6.591], [9.568, 0.632, 3.685], [1.571, 1.689, 9.4], [7.129, 4.243, 0.488], [7.952, 7.399, 9.579], [6.469, 6.716, 2.349], [1.238, 10.313, 1.472], [10.27, 3.233, 1.68], [9.951, 7.104, 2.019], [2.619, 4.607, 10.541], [1.677, 8.392, 4.36], [6.703, 10.282, 1.1], [9.358, 1.969, 6.82], [9.014, 10.483, 9.28]]}}, "run_times": ["r²SCAN response to a field in our DFT code, 4 runs (98 to 103 atoms): 25 to 29 s each on one H100."]}